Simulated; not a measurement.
{"formula": "Al", "space_group": "Fm-3m", "property": "barrier to an atom's migration", "of": {"atom": "Al", "mechanism": "vacancy", "path": "the easiest"}, "method": {"name": "r²SCAN in a supercell, on paths from nudged elastic bands in the learned potential PET-MAD", "program": "The DFT code, with UPET 0.3.1 and ASE 3.30 for the paths", "known_error": "For vacancies in eight pure metals in our tests, plain r²SCAN missed measured barriers by 0.12 eV on average."}, "notes": ["The barrier is the least energy, above the lowest form of one isolated vacancy, at which the hops that were found join into an endless path. The energy to make the vacancy, its binding to other defects, and zero-point motion are left out.", "The supercell has 64 atoms and repeats every 11.3 Å, with the crystal's lattice held. The vacancy is neutral, since the crystal is a metal.", "The potential's own values, the neighbours at the saddle and the size corrections come from structures that the learned potential PET-MAD relaxed and DFT didn't. The potential was trained on r²SCAN.", "Each energy has its own size correction, for the strain between the defect and its periodic copies, which the potential finds in a cell of 256 atoms.", "Fixed settings of the search for hops, unless a run says otherwise: BFGS relaxes the defect's forms to 0.015 eV/Å or for 150 steps, whichever comes first. A band starts with 5 to 9 images between its ends, and has springs of 1 eV/Å² and the improved tangent. FIRE moves it to 0.3 eV/Å or for 25 steps, and then, with its top image climbing and looser limits for the others, to 0.04 eV/Å or for 80 steps. A band that passes a resting place is split there. A top image that hasn't settled is then moved on its own, by BFGS. A hop is given up if its ends relax to other places, if over 0.12 eV/Å is left on its top image, or if an atom jumps over 2.2 Å between images. In a larger cell BFGS relaxes each form and saddle to 0.01 eV/Å or for 110 steps, with a saddle kept from moving along its band. Any band still running 120 minutes into the search is stopped, and so is any relaxation at 180 minutes.", "Fixed settings of DFT's correction of a hop: it takes up to 10 quasi-Newton steps, which start from the potential's force constants and move no atom over 0.2 Å. They end once the next is predicted to change the energy by under 0.02 eV, or 0.06 after the last that is allowed, and that change is added. A saddle whose first forces reach 0.15 eV/Å (rms) is also tested by a step off it."], "caution": "Some of these results are doubtful; see the notes after them.", "values": {"barrier_eV": 0.78, "path_crosses_the_crystal": "in all three directions", "hops_calculated_in_DFT": [{"between": "two Al sites", "length_Å": 2.82, "direction": "along ⟨110⟩", "saddle_above_the_lowest_form_eV": 0.78}], "neighbours_of_the_moving_atom": {"at_the_limiting_saddle": "4 Al at 2.61 Å", "nearest_other_atom_there": "Al at 3.05 Å", "nearest_Al_there_had_they_not_moved": "2.45 Å", "nearest_Al_when_it_is_on_its_lattice_site": "12 at 2.82 Å"}, "size_correction_in_the_barrier_eV": 0.02, "by_the_learned_potential_alone": {"barrier_eV": 0.82, "energies_along_the_limiting_hop_without_size_correction_eV": [0.0, 0.21, 0.6, 0.8, 0.63, 0.23, 0.0], "limiting_hop_bows_by_Å": 0.0}}, "structure": {"cell": {"a": 3.993}, "sites": [["Al", "4a", 0, 0, 0]], "relaxed_in": "r²SCAN", "starting_structure": "a measured one from the Crystallography Open Database"}, "measured": ["The measured activation energy for migration of its Al atoms is 1.31 eV, for self-diffusion, including the formation of vacancies, from 360 to 480 K (quoted by Hachet and Sauvage, arXiv:2209.14623, 2022).", "Another published value of the activation energy for migration of its Al atoms is 0.61 eV, for a jump into a vacancy (quoted by Clouet and Nastar, arXiv:cond-mat/0402505, 2004).", "An activation energy can include the energy of making or freeing the defect that moves, and is a mean over the paths that are taken."], "ground_state": {"method": "r²SCAN", "program": "dft", "energy_above_hull_meV_per_atom": 0, "magnetic_order": "none"}, "notes_on_the_results": {"notes": ["For the vacancy and the saddle, DFT's energy is that of a structure which the potential relaxed and DFT didn't, since DFT's forces on it were already small.", "On the potential's vacancy and saddle, r²SCAN found forces of 0.03 eV/Å (rms), so small that the energy to be gained by relaxing was only estimated.", "In the supercell the potential has 0.80 eV for the saddle that limits its own easiest path, and on the same structures, with no atom moved, a second potential, PET-OMat, has 0.68 eV.", "The search follows a limited number of forms and hops, and can miss a lower path. Of 2 candidate hops, 1 was followed to a saddle.", "The remaining notes are on the crystal's structure and ground state.", "Learned potentials relaxed some other structures of this formula and put them higher, and DFT didn't calculate them, so one may still be lower."]}, "run_times": {"this_property": ["The learned potential PET-MAD, relaxations and nudged elastic bands for a vacancy's hops (63 atoms, at least 1 path, minima and saddles relaxed again with 255 atoms): 55 s on 16 vCPUs (AMD EPYC).", "The learned potential PET-MAD, finite-difference Hessian to precondition DFT's steps, 2 runs (63 atoms): 84 to 85 s each on 4 vCPUs (AMD EPYC).", "r²SCAN single point, 2 runs (63 atoms, 4×4×4 k-mesh): 13 to 33 s each on 16 vCPUs (Intel Xeon).", "Together these used 38 vCPU-minutes."]}}